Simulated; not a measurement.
{"material": "amorphous SiO₂/largely crystalline HfO₂ with an oxide layer of 50% Lu and 50% Nb", "family": "dipole layers between amorphous silica and largely crystalline hafnia", "design": {"dopant": "Nb", "codopant": "Lu", "share": 50}, "added_cations_1e14_per_cm2": {"Lu": 3.63, "Nb": 3.63}, "method": "Learned potentials made this structure. NEP89 quenched the two films, and PET-MAD relaxed them, and then, with every mass set to 25 u, melted the middle of the stack at 5000 K, held it at 3200 K for 4.5 ps, cooled it to 1400 K in 9 ps and then to 100 K, and relaxed it. r²SCAN at 500 eV (PAW, Γ point, dipole correction) then relaxed it for up to 12 steps, towards 0.12 eV/Å. Atoms tagged 0 stayed where the potentials put them, and those tagged 2 moved as one body. The undoped stacks' and crystalline oxides' values were calculated beforehand in the DFT code, with the same PAW files. A threshold shift is the vacuum step of a blank, which is the same stack with a layer of HfO₂, less this stack's.", "check_against_measurements": "This method missed its check: for six elements, differences between mean shifts were 0.32 V off, where 0.25 was allowed and predicting no change gives 0.44. That supports a large change's direction, and not its size. The other quantities are unchecked. No measured shift was compared for Lu. No measured shift was compared for Nb.", "limits": "There is no silicon channel, gate metal or fixed charge, and the layer was put at the interface by hand. The potentials have no explicit long-range electrostatics. PET-MAD's energies favour large dipoles more than r²SCAN's do, so it probably exaggerates differences between layers. The slab's free faces can set its gap. The melt's height is fixed by an assumed volume for each oxide, which the added thickness mostly repeats.", "note": "This is one small glass. Its step scatters from glass to glass by 0.6 to 1.2 V, depending on the layer, so only the mean of many is a prediction. A state's shares are as the DFT code divides it among the atoms, and another division would give other shares.", "zero_of_the_shifts": "The blank only adds HfO₂ to HfO₂, which should shift nothing, yet its vacuum step lies 0.26 ± 0.05 V from that of the stack with no layer, for an unknown cause. So the zero of these shifts is unsure by about that much, and those from the blank were mostly more negative than the measured ones.", "threshold_shift_of_all_cells_V": {"mean": 0.104, "standard_error": 0.074, "cells": 128, "mean_from_the_stack_with_no_layer": 0.369}, "r2SCAN": {"vacuum_step_hafnia_less_silica_eV": -0.878, "slab_gap_eV": 3.095, "highest_filled_state_shares": {"Si": 0.01, "O": 0.92, "Hf": 0.02, "Lu": 0.05, "Nb": 0.01}, "lowest_empty_state_shares": {"Si": 0.02, "O": 0.33, "Hf": 0.0, "Lu": 0.01, "Nb": 0.64}, "threshold_shift_V": -0.388, "largest_force_left_eV_per_angstrom": 1.543, "dopants": {"Lu": {"effective_coordination_number": 5.16, "oxygen_bond_angstrom": 2.176, "share_of_its_oxygens_on_Si": 0.43, "share_of_its_oxygens_on_Hf": 0.43}, "Nb": {"effective_coordination_number": 4.54, "oxygen_bond_angstrom": 1.908, "share_of_its_oxygens_on_Si": 0.58, "share_of_its_oxygens_on_Hf": 0.16}}, "Si_O_Si_bridges": 40, "oxygens_on_one_Si": 16, "O_O_bonds": 0}, "structure_from_the_learned_potentials": {"cell_angstrom": [10.5, 10.5, 29.0], "elements": "Si O Si O O O O O O Si O O Si O O O Si O O O Si O O O Si O O O O O Si O Si Si Si Si Si Si O O O O O Si Si O O O Si O O Si O Si Si O O Si O Si O O O O Si O O O O O Si O O O O Hf O O O O Hf O O Hf O Hf Hf O O O O O Hf O Hf O Hf O Hf Hf Hf O Hf O Hf O Hf O Hf O O Hf O O Hf O Hf O O O O O O Hf Hf Hf Hf O O O O Hf O O O O O O O O O Hf O O Lu O O O O O O Lu Nb O O O Nb O O O O O Nb Lu O Lu O Nb", "tags": "110101100111101110000000111110101111000111001001001010011001101110010001122221121222121211112112111212122211222112112211121112211222222211112212111111111111111111111111", "positions_angstrom": [[8.186, 6.246, 11.785], [10.064, 2.343, 11.731], [9.562, 9.841, 6.295], [10.381, 8.762, 11.668], [8.583, 8.67, 5.687], [9.556, 5.41, 11.555], [3.295, 0.566, 14.081], [3.155, 3.699, 7.85], [9.185, 4.072, 5.591], [3.167, 5.25, 11.315], [2.93, 0.212, 10.063], [0.052, 0.328, 9.978], [7.93, 8.2, 9.443], [2.905, 9.26, 7.583], [4.046, 8.37, 9.8], [6.956, 5.284, 12.203], [2.84, 9.31, 9.195], [1.441, 1.63, 7.286], [7.373, 2.01, 5.77], [2.531, 6.176, 7.3], [7.741, 3.559, 6.222], [5.068, 5.57, 7.58], [2.299, 7.861, 5.36], [6.284, 1.317, 8.041], [2.683, 9.865, 15.14], [0.9, 2.772, 9.476], [7.756, 6.873, 10.348], [4.427, 4.611, 12.119], [6.239, 2.804, 12.773], [8.574, 0.166, 7.312], [5.532, 2.021, 11.501], [7.752, 3.458, 7.877], [4.054, 8.054, 11.393], [7.212, 2.365, 8.956], [5.801, 4.441, 12.9], [0.152, 1.682, 13.132], [7.122, 0.737, 6.785], [2.515, 6.272, 5.683], [0.587, 4.054, 7.306], [3.28, 9.232, 12.175], [5.628, 0.398, 11.625], [3.515, 5.382, 9.734], [2.121, 0.061, 5.382], [1.067, 1.28, 5.717], [6.507, 9.521, 11.774], [4.037, 5.784, 5.206], [10.129, 0.573, 5.383], [1.462, 8.612, 9.613], [3.575, 5.255, 8.135], [0.416, 9.106, 6.807], [5.776, 4.556, 14.494], [7.108, 8.424, 6.386], [7.243, 9.708, 13.206], [5.492, 5.781, 6.02], [1.964, 9.177, 6.257], [9.46, 8.571, 9.189], [5.579, 8.182, 11.929], [1.657, 3.068, 8.022], [7.347, 8.009, 7.946], [10.181, 1.878, 10.133], [7.298, 9.404, 10.373], [6.373, 9.893, 6.227], [3.198, 6.789, 11.85], [1.777, 4.569, 11.641], [0.068, 9.211, 10.172], [0.985, 2.749, 5.008], [1.237, 5.369, 5.135], [8.629, 1.988, 9.649], [6.233, 7.219, 5.754], [6.572, 4.59, 5.694], [0.334, 4.105, 5.705], [6.164, 2.683, 10.17], [2.096, 8.584, 14.439], [2.38, 8.226, 22.172], [0.617, 3.292, 23.987], [4.129, 7.112, 22.458], [5.875, 5.706, 21.972], [0.682, 1.707, 20.338], [4.107, 1.513, 20.326], [7.633, 0.486, 23.923], [5.776, 0.015, 19.827], [4.125, 3.296, 23.985], [0.624, 0.483, 23.929], [4.123, 1.861, 22.46], [7.632, 1.581, 20.325], [0.629, 7.109, 22.465], [9.289, 5.802, 19.866], [7.621, 3.295, 23.982], [6.772, 6.453, 17.962], [8.473, 7.279, 13.007], [0.518, 9.646, 20.17], [5.504, 4.009, 18.878], [9.372, 4.445, 23.56], [9.644, 8.854, 14.878], [6.093, 5.652, 19.787], [2.368, 0.449, 21.975], [9.339, 0.403, 19.859], [9.399, 7.134, 18.304], [9.911, 0.865, 16.416], [2.371, 4.444, 23.56], [2.382, 0.19, 19.866], [5.873, 2.977, 22.165], [0.573, 8.313, 18.688], [4.122, 5.736, 23.926], [0.619, 1.859, 22.458], [4.135, 8.544, 23.986], [7.692, 8.369, 18.105], [0.63, 6.964, 20.354], [5.874, 4.446, 23.554], [7.629, 8.545, 23.984], [5.88, 8.229, 22.163], [3.85, 8.342, 17.851], [0.336, 4.627, 19.361], [9.372, 5.705, 21.979], [2.299, 5.717, 19.795], [3.935, 2.976, 16.474], [9.382, 9.697, 23.556], [9.383, 8.227, 22.171], [1.158, 0.548, 12.504], [7.063, 6.812, 15.199], [7.606, 6.978, 20.365], [0.634, 8.542, 23.992], [2.12, 9.45, 18.183], [4.167, 2.61, 18.367], [0.881, 2.847, 18.637], [7.624, 1.861, 22.454], [5.882, 9.694, 23.555], [7.895, 4.448, 19.646], [3.974, 9.468, 19.868], [5.876, 0.452, 21.972], [7.62, 5.738, 23.932], [7.629, 7.112, 22.459], [4.126, 0.486, 23.928], [2.37, 2.973, 22.175], [9.378, 0.452, 21.968], [2.365, 5.701, 21.976], [2.181, 6.983, 18.267], [5.777, 1.294, 18.306], [4.193, 6.479, 20.144], [7.744, 9.64, 19.688], [0.623, 5.734, 23.937], [2.38, 9.694, 23.56], [9.527, 1.83, 18.413], [9.371, 2.979, 22.166], [7.438, 2.734, 18.327], [3.917, 2.155, 11.674], [9.679, 9.767, 17.856], [7.128, 4.099, 16.607], [2.389, 1.498, 18.312], [9.199, 3.976, 13.9], [9.628, 1.227, 14.269], [2.34, 2.244, 15.432], [6.057, 5.69, 16.238], [8.079, 1.607, 16.335], [1.45, 0.289, 15.77], [7.429, 9.103, 16.253], [7.902, 8.493, 14.552], [3.826, 9.452, 16.214], [0.556, 2.599, 16.618], [0.719, 5.899, 13.893], [1.174, 2.858, 13.676], [4.504, 6.564, 16.758], [0.164, 4.553, 12.876], [7.642, 2.96, 14.825], [2.707, 3.94, 19.056], [0.454, 7.953, 13.449], [5.748, 8.864, 18.408], [2.96, 0.534, 12.017]]}, "structure_after_r2SCAN": {"cell_angstrom": [10.5, 10.5, 29.0], "elements": "Si O Si O O O O O O Si O O Si O O O Si O O O Si O O O Si O O O O O Si O Si Si Si Si Si Si O O O O O Si Si O O O Si O O Si O Si Si O O Si O Si O O O O Si O O O O O Si O O O O Hf O O O O Hf O O Hf O Hf Hf O O O O O Hf O Hf O Hf O Hf Hf Hf O Hf O Hf O Hf O Hf O O Hf O O Hf O Hf O O O O O O Hf Hf Hf Hf O O O O Hf O O O O O O O O O Hf O O Lu O O O O O O Lu Nb O O O Nb O O O O O Nb Lu O Lu O Nb", "tags": "110101100111101110000000111110101111000111001001001010011001101110010001122221121222121211112112111212122211222112112211121112211222222211112212111111111111111111111111", "positions_angstrom": [[8.129, 6.215, 11.583], [10.086, 2.362, 11.696], [9.562, 9.841, 6.295], [10.547, 8.734, 11.722], [8.583, 8.67, 5.687], [9.544, 5.443, 11.428], [3.614, 0.78, 13.864], [3.155, 3.699, 7.85], [9.185, 4.072, 5.591], [3.194, 5.326, 11.283], [3.072, 0.258, 9.972], [0.123, 0.308, 9.992], [7.967, 8.239, 9.405], [2.905, 9.26, 7.583], [4.137, 8.406, 9.792], [6.929, 5.146, 11.814], [2.911, 9.329, 9.185], [1.441, 1.63, 7.286], [7.373, 2.01, 5.77], [2.531, 6.176, 7.3], [7.741, 3.559, 6.222], [5.068, 5.57, 7.58], [2.299, 7.861, 5.36], [6.284, 1.317, 8.041], [3.124, 10.24, 15.157], [0.925, 2.762, 9.47], [7.727, 6.85, 10.159], [4.349, 4.726, 12.278], [6.176, 2.906, 12.832], [8.574, 0.166, 7.312], [5.613, 2.11, 11.502], [7.752, 3.458, 7.877], [4.117, 8.167, 11.392], [7.261, 2.345, 8.944], [5.843, 4.58, 12.848], [0.324, 1.79, 13.053], [7.122, 0.737, 6.785], [2.515, 6.272, 5.683], [0.587, 4.054, 7.306], [3.119, 9.23, 12.131], [5.654, 0.478, 11.637], [3.649, 5.439, 9.729], [2.121, 0.061, 5.382], [1.067, 1.28, 5.717], [6.627, 9.631, 11.748], [4.037, 5.784, 5.206], [10.129, 0.573, 5.383], [1.552, 8.615, 9.633], [3.575, 5.255, 8.135], [0.416, 9.106, 6.807], [6.054, 4.963, 14.382], [7.108, 8.424, 6.386], [7.606, 9.937, 12.978], [5.492, 5.781, 6.02], [1.964, 9.177, 6.257], [9.52, 8.568, 9.226], [5.597, 8.37, 12.0], [1.657, 3.068, 8.022], [7.347, 8.009, 7.946], [10.217, 1.851, 10.119], [7.302, 9.447, 10.296], [6.373, 9.893, 6.227], [3.206, 6.888, 11.84], [1.768, 4.668, 11.442], [0.144, 9.192, 10.211], [0.985, 2.749, 5.008], [1.237, 5.369, 5.135], [8.683, 1.926, 9.588], [6.233, 7.219, 5.754], [6.572, 4.59, 5.694], [0.334, 4.105, 5.705], [6.298, 2.733, 10.19], [2.583, 8.81, 14.751], [2.873, 8.715, 21.958], [1.11, 3.781, 23.773], [4.622, 7.601, 22.245], [6.367, 6.194, 21.759], [1.195, 2.206, 20.127], [4.582, 2.035, 20.101], [8.126, 0.974, 23.71], [6.318, 0.51, 19.603], [4.618, 3.785, 23.772], [1.116, 0.972, 23.716], [4.615, 2.35, 22.247], [8.102, 2.045, 20.126], [1.122, 7.598, 22.252], [9.768, 6.298, 19.664], [8.114, 3.784, 23.769], [7.247, 6.948, 17.783], [8.148, 7.31, 12.736], [1.011, 10.136, 19.986], [5.943, 4.558, 18.594], [9.864, 4.934, 23.346], [10.232, 8.503, 14.34], [6.572, 6.159, 19.585], [2.86, 0.938, 21.762], [9.842, 0.885, 19.667], [9.888, 7.633, 18.114], [10.301, 1.356, 16.308], [2.864, 4.933, 23.347], [2.885, 0.698, 19.664], [6.366, 3.466, 21.952], [1.069, 8.802, 18.496], [4.614, 6.225, 23.713], [1.112, 2.348, 22.244], [4.628, 9.033, 23.773], [8.202, 8.85, 17.815], [1.107, 7.455, 20.15], [6.367, 4.935, 23.341], [8.121, 9.034, 23.771], [6.372, 8.718, 21.95], [4.354, 8.834, 17.738], [0.819, 5.128, 19.155], [9.865, 6.194, 21.766], [2.772, 6.206, 19.575], [4.406, 3.338, 16.198], [9.875, 10.186, 23.342], [9.875, 8.716, 21.958], [1.34, 0.676, 12.405], [7.339, 7.288, 15.134], [8.092, 7.472, 20.163], [1.126, 9.031, 23.779], [2.629, 9.937, 18.03], [4.637, 3.093, 18.134], [1.366, 3.353, 18.432], [8.117, 2.35, 22.24], [6.374, 10.183, 23.342], [8.349, 4.948, 19.489], [4.509, 9.974, 19.671], [6.369, 0.941, 21.759], [8.113, 6.226, 23.719], [8.121, 7.601, 22.246], [4.618, 0.974, 23.715], [2.863, 3.462, 21.961], [9.87, 0.941, 21.755], [2.858, 6.19, 21.763], [2.639, 7.475, 18.082], [6.256, 1.811, 18.108], [4.667, 7.005, 19.92], [8.266, 10.131, 19.424], [1.116, 6.223, 23.724], [2.873, 10.183, 23.347], [10.008, 2.354, 18.262], [9.864, 3.468, 21.953], [7.914, 3.237, 18.198], [3.997, 2.294, 11.491], [10.216, 10.284, 17.676], [7.533, 4.566, 16.457], [2.86, 1.993, 18.09], [9.32, 4.096, 13.836], [9.936, 1.238, 14.242], [2.721, 2.653, 15.21], [6.415, 6.138, 16.146], [8.461, 2.065, 16.285], [1.89, 0.727, 15.662], [8.263, 9.466, 15.922], [8.47, 8.642, 14.202], [4.39, 10.053, 16.153], [1.009, 3.084, 16.412], [0.932, 6.072, 13.67], [1.302, 3.028, 13.505], [4.897, 7.034, 16.694], [0.216, 4.717, 12.753], [7.694, 3.267, 14.808], [3.179, 4.448, 18.778], [1.5, 8.074, 13.129], [6.282, 9.394, 18.147], [3.12, 0.662, 11.917]]}, "run_times": ["melt and quench of 2 cells with the learned potential PET-MAD, 64 runs (168 atoms): 2,389 to 7,216 s each on 4 vCPUs (AMD EPYC, Intel Xeon).", "r²SCAN relaxation, 128 runs (168 atoms): 129 to 948 s each on 16 vCPUs (AMD EPYC, Intel Xeon).", "HSE06 single point, 4 runs (168 atoms): 418 to 875 s each on 16 vCPUs (AMD EPYC, Intel Xeon)."]}